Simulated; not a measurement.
{"formula": "GdAl3(BO3)4", "space_group": "C2", "property": "relaxed structure and formation energy", "method": {"name": "r²SCAN", "program": "dft", "known_error": "On oxides and halides in our tests, it missed measured formation enthalpies by 0.07 eV per atom and volumes by 1% on average. Its competing phases and elements may have used any of our builds. Put on one zero, their energies agreed within 0.13 meV per atom in nine of ten, but about one magnetic run in fifty ended in another state."}, "notes": ["A learned potential took the relaxation's first steps, and DFT finished it. No distortion of lower symmetry was looked for, except any that an order of spins or orbitals brings, so the crystal may be unstable against one.", "The hull is built from a list of measured and predicted phases of these elements, in the same method. Most of those were relaxed by a learned potential and then loosely by DFT, which in a few left the potential's cell as it was.", "A label such as Gd1 counts that element's sites, in the structure's order.", "The gap in r²SCAN is typically 20 to 30% too narrow, by our tests.", "r²SCAN can choose the wrong magnetic order, or give one to a crystal that really has none."], "caution": "Some of these results are doubtful; see the notes after them.", "values": {"formation_energy_eV_per_atom": -3.068, "energy_above_hull_meV_per_atom": 0, "cohesive_energy_eV_per_atom": 6.75, "band_gap_eV": 4.51, "gap_is_direct": false, "least_direct_gap_eV": 4.53, "density_g_per_cm3": 4.33, "volume_Å3_per_atom": 9.07, "magnetic_order": "ferromagnetic", "kind_of_order_is_decided_in_this_method": false, "net_moment_μB_per_formula_unit": 7.0, "dimensions_of_bonding": 3, "is_polar": true, "nearest_neighbours_Å": {"B–O": 1.36, "Al–O": 1.85, "Gd–O": 2.33}, "neighbours": {"Gd1 and Gd2": "6 O at 2.33 to 2.36 Å [distorted GdO₆ trigonal prism; more O from 3.01 Å]", "Al1, Al2, Al3, Al4 and Al5": "6 O at 1.85 to 1.94 Å [AlO₆ octahedron, angles 77 to 98°]", "B1, B2, B3, B4, B5, B6 and B7": "3 O at 1.36 to 1.38 Å", "O1, O2, O3, O6, O9, O12, O13, O14, O15 and O18": "1 B at 1.37 to 1.38 Å and 2 Al at 1.90 to 1.94 Å", "O4, O5, O7, O8, O10, O11, O16, O17 and O19": "1 B at 1.36 to 1.38 Å, 1 Al at 1.85 to 1.88 Å (B–O–Al 132 to 138°) and 1 Gd at 2.33 to 2.36 Å"}, "shortest_distances_of_other_pairs_Å": {"Al–Al": 2.99, "Gd–Al": 3.6}, "lowest_mixture_of_other_formulas": [{"formula": "Al8O5(BO4)(BO3)3", "space_group": "C2/m", "share_of_atoms": 0.562, "formation_energy_eV_per_atom": -3.087}, {"formula": "Gd2B4O9", "space_group": "P-1", "share_of_atoms": 0.312, "formation_energy_eV_per_atom": -3.071, "structure_is_from": "the Materials Project"}, {"formula": "GdB5O9", "space_group": "P2_1/c", "share_of_atoms": 0.125, "formation_energy_eV_per_atom": -2.822, "structure_is_by_analogy": true}], "energy_above_that_mixture_meV_per_atom": -19}, "measured": ["Measured at an unlisted temperature: a = 7.227 Å, b = 9.315 Å, c = 16.184 Å and β = 90.57° (Doklady Akademii Nauk SSSR 261, 361, 1981; COD 1529618). The relaxed volume is 0.1% smaller. In the measured cell, the relaxed fractional coordinates put every atom within 0.07 Å of its measured place.", "Measured on GdAl3(BO3)4 (R32): optical gap 7.08 eV (UV transmission cut-off edge).", "Measured: volume 9.08 Å³/atom (diffraction)."], "structure": {"cell": {"a": 7.22, "b": 9.321, "c": 16.18, "beta": 90.5}, "sites": [["Gd", "2a", 0, -0.0028, 0], ["Gd", "4c", 0.1702, 0.9265, 0.668], ["Al", "2a", 0, 0.5504, 0], ["Al", "4c", 0.0376, 0.2111, 0.8143], ["Al", "4c", 0.1299, 0.7127, 0.8523], ["Al", "4c", 0.1673, 0.3723, 0.6656], ["Al", "4c", 0.2034, 0.705, 0.4813], ["B", "2b", 0, 0.4279, 0.5], ["B", "2b", 0, 0.9845, 0.5], ["B", "4c", 0.035, 0.6488, 0.3145], ["B", "4c", 0.1301, 0.1486, 0.3524], ["B", "4c", 0.1666, 0.4904, 0.1634], ["B", "4c", 0.1658, 0.9331, 0.1699], ["B", "4c", 0.2026, 0.2746, 0.9814], ["O", "2b", 0, 0.5762, 0.5], ["O", "2b", 0, 0.8363, 0.5], ["O", "4c", 0.008, 0.2252, 0.3031], ["O", "4c", 0.0231, 0.5041, 0.3255], ["O", "4c", 0.0316, 0.8654, 0.1234], ["O", "4c", 0.0379, 0.5654, 0.1177], ["O", "4c", 0.0686, 0.7246, 0.7411], ["O", "4c", 0.0983, 0.2002, 0.9255], ["O", "4c", 0.1248, 0.3535, 0.5492], ["O", "4c", 0.1396, 0.0035, 0.3414], ["O", "4c", 0.1387, 0.053, 0.5423], ["O", "4c", 0.1592, 0.7236, 0.3635], ["O", "4c", 0.1645, 0.3422, 0.1678], ["O", "4c", 0.1683, 0.0815, 0.1659], ["O", "4c", 0.1748, 0.6976, 0.9699], ["O", "4c", 0.192, 0.4192, 0.9936], ["O", "4c", 0.1989, 0.0586, 0.7906], ["O", "4c", 0.2064, 0.3577, 0.784], ["O", "4c", 0.2342, 0.2243, 0.4079]], "relaxed_in": "r²SCAN", "before_relaxation": {"source": "a measured one from the Crystallography Open Database", "space_group": "C2", "cell": {"a": 7.227, "b": 9.315, "c": 16.184, "beta": 90.57}, "sites": [["Gd", "2a", 0, 0, 0], ["Gd", "4c", 0.1698, 0.9284, 0.6682], ["Al", "2a", 0, 0.5526, 0], ["Al", "4c", 0.0397, 0.2118, 0.8132], ["Al", "4c", 0.1319, 0.7127, 0.8516], ["Al", "4c", 0.1682, 0.3734, 0.6656], ["Al", "4c", 0.2035, 0.7046, 0.4813], ["B", "2b", 0, 0.4297, 0.5], ["B", "2b", 0, 0.9864, 0.5], ["B", "4c", 0.0377, 0.648, 0.315], ["B", "4c", 0.1283, 0.1487, 0.3524], ["B", "4c", 0.1685, 0.4908, 0.1638], ["B", "4c", 0.1688, 0.9346, 0.1724], ["B", "4c", 0.2007, 0.2758, 0.9807], ["O", "2b", 0, 0.5758, 0.5], ["O", "2b", 0, 0.8345, 0.5], ["O", "4c", 0.0062, 0.224, 0.3035], ["O", "4c", 0.0241, 0.5026, 0.3248], ["O", "4c", 0.0351, 0.8642, 0.1216], ["O", "4c", 0.0392, 0.5655, 0.1166], ["O", "4c", 0.0708, 0.7226, 0.7408], ["O", "4c", 0.0974, 0.1988, 0.9261], ["O", "4c", 0.1255, 0.3524, 0.5488], ["O", "4c", 0.1393, 0.0025, 0.3427], ["O", "4c", 0.141, 0.0529, 0.5419], ["O", "4c", 0.1605, 0.7225, 0.3632], ["O", "4c", 0.1653, 0.3437, 0.165], ["O", "4c", 0.1675, 0.0821, 0.1617], ["O", "4c", 0.1772, 0.6962, 0.9696], ["O", "4c", 0.1916, 0.42, 0.9945], ["O", "4c", 0.1963, 0.0587, 0.7918], ["O", "4c", 0.2047, 0.3582, 0.7839], ["O", "4c", 0.2336, 0.2234, 0.4086]]}}, "notes_on_the_results": {"notes": ["The lowest orders that were compared lie within 1 meV per magnetic atom of each other, so in this method the crystal would order only below about 10 K, if at all, unless other pairs of spins couple more strongly.", "Through its 6 O, each Gd shares corners with 6 Al and 6 B. Through its 6 O, each Al shares edges with 2 Al, and corners with 2 Gd and 6 B. Through its 3 O, each B shares corners with 0 to 2 Gd and 4 to 6 Al.", "The formation energy is relative to ferromagnetic hcp Gd, fcc Al, α-rhombohedral B and O₂ molecules.", "Another structure of this formula, a measured one (COD 1524770) in space group R32, is level with the crystal, and has nearly the same volume.", "The relaxed crystal is itself among the listed phases, one from the Materials Project, and the Materials Project or the COD lists a sample in its space group.", "The magnetic order is undecided, since the lowest states are too close to rank with confidence.", "The band gap runs from the top of the valence bands at the zone-boundary point k = (0, 1, 0) in the majority spin to the bottom of the conduction bands at a point near k = (0.52, 0, −0.3) in the other. The least direct gap within one spin lies at a point near k = (0.5, 0, −0.33). Here k is in the reciprocal axes of the conventional cell."]}, "run_times": {"relaxation_and_ground_state": ["The learned potential PET-OMat, first guess at the structure, which DFT may not use (60 atoms): 15 s on 4 vCPUs (Intel Xeon).", "r²SCAN single point, 18 runs (spin-polarised): from 22 s (60 atoms, 24 k-points, light settings) to 2.9 min (120 atoms, 50 k-points) on 16 vCPUs (AMD EPYC), summing to 14 min.", "r²SCAN relaxation (60 atoms, 24 k-points, spin-polarised, 5 steps): 44 s on 16 vCPUs (AMD EPYC).", "r²SCAN single point with band energies, 2 runs (60 atoms, 100 k-points, spin-polarised): 1.7 min (bands at 21 k-points) and 1.8 min (bands at 45 k-points) on 16 vCPUs (AMD EPYC).", "Together these used 4.8 vCPU-hours."]}}